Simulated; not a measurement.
{"formula": "Sr6FeRu2O12", "space_group": "C2/m", "property": "Bader charges", "method": {"name": "r²SCAN+U (U = 2.5 eV on Fe), with Bader's analysis of the density", "program": "our DFT code", "known_error": "In our tests on over 100 crystals, our DFT code's and VASP's mean charges of an element differed by 0.01 e in the median, and by about 0.3 e at most, in perchlorates, where our DFT code's match a calculation with all the electrons."}, "notes": ["Sites are numbered by element in the order of the structure's list, and are given only where an element's atoms differ by 0.05 e or more.", "A Bader charge is not an oxidation state: in a salt it's usually smaller, and in an alloy it also counts how the atoms share the space.", "Our own script averages the atoms' charges, and gives any maximum of the density on a bond between two like atoms of a non-metal or metalloid to those atoms.", "Electrons between the atoms, as in an electride, count as an atom's unless the density has a maximum there.", "The remaining notes are on the crystal's structure and ground state.", "r²SCAN+U can choose the wrong magnetic order, or give one to a crystal that really has none."], "caution": "The crystal's structure or ground state is in some doubt; see the notes after the results.", "values": {"mean_charges_e": {"Sr": 1.6, "Fe": 1.89, "Ru": 1.96, "O": -1.28}, "charges_of_unlike_sites_e": {"O1": -1.19, "O2": -1.43, "O3": -1.29, "O4": -1.29, "O5": -1.25}, "mean_basin_volumes_Å3": {"Sr": 16.5, "Fe": 7.2, "Ru": 9.8, "O": 13.7}}, "structure": {"cell": {"a": 16.671, "b": 5.555, "c": 6.84, "beta": 113.97}, "sites": [["Sr", "4i", 0.1157, 0, 0.7113], ["Sr", "4i", 0.2109, 0, 0.2867], ["Sr", "4i", 0.4521, 0, 0.7142], ["Fe", "2a", 0, 0, 0], ["Ru", "4i", 0.3337, 0, 0.0005], ["O", "4e", 0.25, 0.25, 0], ["O", "4i", 0.0546, 0, 0.3237], ["O", "4i", 0.2801, 0, 0.6816], ["O", "4i", 0.3857, 0, 0.3179], ["O", "8j", 0.0841, 0.254, -0.0003]], "relaxed_in": "r²SCAN+U (U = 2.5 eV on Fe)", "starting_structure": "a guess, made by putting other elements into another crystal's structure, and relaxing or resizing it with learned potentials"}, "ground_state": {"method": "r²SCAN+U", "program": "our DFT code", "energy_above_hull_meV_per_atom": 0, "magnetic_order": "ferromagnetic", "kind_of_order_is_decided_in_this_method": false}, "notes_on_the_results": {"notes": ["The remaining notes are on the crystal's structure and ground state.", "The magnetic order is undecided, since the lowest states are too close to rank with confidence.", "The crystal comes out as a metal with its U, which suits insulators: a U favours moments, and an order of charges or orbitals that would open a gap can be missed.", "The ground state leaves out spin–orbit coupling, which is strong on Ru, and can change or remove the moments, and with them the order and any gap."]}, "run_times": {"this_property": ["Our DFT code, r²SCAN+U single point with Bader charges (21 atoms, 320 k-points, spin-polarised): 86 s on 16 vCPUs (AMD EPYC)."]}}